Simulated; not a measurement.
{"formula": "BaPuO4", "space_group": "Pbcm", "property": "magnetic ordering temperature, exchange couplings and magnons", "method": {"name": "r²SCAN+U (U = 1 eV on Pu) fit to collinear orders' energies, with a classical Monte Carlo", "program": "The DFT code and UppASD 6.0.2", "known_error": "Our tests had too few crystals with such spins to give its error."}, "notes": ["These values belong to the calculated collinear order, which may well not be the real one, and another order would have others.", "The couplings are from the energies of collinear orders, with the relaxed crystal held. 20 runs were made, in cells of up to 48 atoms. The k-meshes have 12 to 24 points.", "The Curie–Weiss temperature is much rougher than an ordering temperature, and can have the wrong sign where couplings compete.", "With the same couplings, quantum spins S would have mean-field and Curie–Weiss temperatures (S + 1)/S times as large as these classical ones.", "With a U the couplings and magnons may still be too strong. Classical spins order too low, which can hide that in the temperature.", "The remaining notes are on the crystal's structure and ground state.", "With spin–orbit coupling a gap in r²SCAN+U is usually too narrow, so it needn't be nearer the real one than the gap without.", "r²SCAN+U can choose the wrong magnetic order, or give one to a crystal that really has none."], "caution": "Some of these results are doubtful; see the notes after them.", "structure": {"cell": {"a": 5.646, "b": 8.151, "c": 8.277}, "sites": [["Ba", "4d", 0.47, 0.2003, 0.25], ["Pu", "4a", 0, 0, 0], ["O", "4c", 0.1548, 0.25, 0], ["O", "4d", 0.1201, 0.5253, 0.25], ["O", "8e", 0.2917, 0.5743, 0.571]], "relaxed_in": "r²SCAN+U (U = 1 eV on Pu)", "starting_structure": "a calculated one from the Alexandria database"}, "values": {"curie_temperature_K": null}, "ground_state": {"method": "r²SCAN+U", "program": "dft", "energy_above_hull_meV_per_atom": 0, "magnetic_order": "ferromagnetic", "kind_of_order_is_decided_in_this_method": false}, "notes_on_the_results": {"notes": ["Because of the f moments of Pu, none of the figures below is given as a value.", "They are fitted to E = −Σ J e·e over pairs of unit vectors, so a positive J favours parallel spins. There are 9 couplings, out to 8.3 Å, which take in those of longer bonds. Of the couplings, 4 are too small to tell from none, and taken as none. The fit has no separate term for one bond within that reach, at 8.10 Å, so its coupling is either missing or taken in by others. The fit misses the energies by 0.08 meV per spin, where those energies span 31 meV per spin. The spins are Pu 2.0 μB, by the orders' net moments. Spin–orbit coupling is left out, and the functional describes the f moments of Pu badly, so what follows may be far from the truth.", "The chief couplings in meV, each with the first atom's number of such neighbours: Pu–Pu +5.3 (2 at 4.08 Å), +10.2 (2 at 4.14 Å), +0.21 (4 at 5.81 Å), +0.26 (2 at 8.15 Å), +0.22 (2 at 8.28 Å).", "All of one atom's couplings add up to: Pu +32.6 meV.", "In the model this order is stable against every small turn, so no spiral, canting or other order lies lower.", "In a classical Monte Carlo (UppASD) it orders at 54 K, against 126 K in mean field. In one direction its order has next to no stiffness, since its layers or chains are hardly coupled or since couplings cancel, and a lone layer or chain of such spins never quite orders. So the Monte Carlo's figure is only an estimate: the temperature at which the order spreads across the finite sample that was simulated, or across one of its layers. Whether and where the real crystal orders would depend on its anisotropy and on quantum fluctuations, which are left out. The Curie–Weiss temperature is +126 K for these classical spins.", "Magnons, by UppASD's linear spin-wave theory without anisotropy: their band is 62 meV wide, and some spins twist almost freely, at least in one direction, so no stiffness is given for the long waves.", "The remaining notes are on the crystal's structure and ground state.", "The ground state's moments on plutonium are the spins alone, without the orbital moments that spin–orbit coupling brings. The real moments on plutonium, and their order, may be quite different, or they may vanish.", "The magnetic order is undecided, since the lowest states are too close to rank with confidence."]}, "run_times": {"this_property": ["r²SCAN+U single point, 4 runs (24 atoms, 24 k-points, spin-polarised): 73 s to 1.9 min each on 4 vCPUs (Intel Xeon), summing to 6.5 min.", "r²SCAN+U single point, 16 runs (48 atoms, spin-polarised): from 31 s (18 k-points) to 3.2 min (16 k-points) on 16 vCPUs, summing to 26 min.", "UppASD, classical Heisenberg Monte Carlo temperature scan with the model's ground state and spin waves (4 spins and 24 couplings per cell, supercells of some thousands of spins): 38 s on 16 vCPUs (Intel Xeon).", "Together these used 7.5 vCPU-hours."]}}